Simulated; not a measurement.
{"property": "core-level binding energies and their shifts (XPS)", "surface": "hydroxylated monoclinic HfO₂(-111), with 2.3 terminal OH and 2.3 bridging OH per nm²", "species": "HfI4 (hafnium tetraiodide), after a reaction on the surface. It is split into HfI3 (bonded to the surface's Hf and O) and I (bonded to the surface's Hf). Within the adsorbate 1 Hf–I bond opened.", "structure_from": "r²SCAN+rVV10 in our DFT code relaxed it, after a search with a learned potential. That search was for the whole adsorbate and met this product on the way, so other products may lie lower, and the barrier to it wasn't calculated. In that functional it lies at -3.35 eV from the clean slab and the free adsorbate.", "series": ["Core levels of the products of the adsorption of compounds of Hf on hydroxylated monoclinic HfO₂(-111), with 2.3 terminal OH and 2.3 bridging OH per nm², changing the ligands", "Core levels of the products of the adsorption of the compounds MI4 on hydroxylated monoclinic HfO₂(-111), with 2.3 terminal OH and 2.3 bridging OH per nm², changing the central atom M", "Core levels of the products of the adsorption of HfI4 on hydroxylated crystalline oxides, changing the oxide", "Core levels of the products of the adsorption of HfI4 on the metals, nitrides and oxides that meet in selective deposition, changing the surface", "Core levels of the products of the adsorption of HfI4 on monoclinic HfO₂(-111), changing how the surface is ended"], "slab": "The slab was cut from the bulk crystal, with 3 trilayers, of which the lowest is held. Water was split on it, at places that were sought with the learned potential PET-MAD and ranked in r²SCAN+rVV10. Its back has the same ending, which is held too. Here its cell has 12 H, 78 O, 37 Hf and 4 I in all, on 1.31 nm², which makes 0.76 of the added species per nm². A terminal OH can lean over to bridge two Hf at almost no change of energy, so an adsorbate can move it. On the like face of ZrO₂ every OH is bridging.", "definition": "A binding energy is the energy that takes one electron out of that atom's core shell, with the other electrons relaxed and the nuclei held, as in the main line of an X-ray photoelectron spectrum (XPS). It counts from the clean face's vacuum level, with the substrate's own lines held where they are on the clean face, as spectra are aligned in practice. A measured spectrum counts from the sample's Fermi level, and so lies several eV lower, so it's the distances between the lines here, the substrate's included, that compare with one. A shift is this line less the other, so that a positive one is a higher binding energy. Its initial-state part is the change in the depth of the shell's Kohn–Sham level without a hole, and its final-state part is the rest, which is negative where the hole is better screened. Satellites, multiplets and vibrations are left out.", "method": "Plane-wave PAW DFT in VASP 6.6.1, in r²SCAN, HSE06 and PBEsol, all on that one structure, with a cutoff of 450 eV, real-space projectors, Gaussian smearing of 0.05 eV, the Γ point, and the Coulomb kernel cut off across the vacuum. The PAW files are H, O, Hf_sv_GW and I. Each energy is the difference of two self-consistent total energies, with and without the hole (ΔSCF). The hole is spherical and has no spin, and the rest of the core is frozen. The runs have no spin. The electron leaves the slab. Our own classical correction turns the thin slab, with a hole in every cell, into a thick solid with one hole. It treats the hole as a charge in a layered dielectric (after Komsa and Pasquarello, Phys. Rev. Lett. 110, 095505, 2013), whose permittivity is the slab's own answer to a field in r²SCAN. With a hole the bands' fillings are held, with few or no empty bands, so VASP's warnings of too few bands and of their order are expected. The energy is minimised until a step gains under 3 meV, or for at most 16 steps (twice, if those still gain over 30), in PBEsol from the ground state's orbitals, and then in each other functional from the last one's. That aims at the state which grows out of the ground state, though where the hole pulls an empty level down, electrons can drift into it. Charges are Bader's, from critic2, and count the hole's own. They're only a rough guide to a shift, since a hole makes its atom's basin swell, and the border between two atoms of one element moves easily. So a species' gain of Bader electrons overstates what the hole draws from the slab, most of all where its atom is bonded to the surface. A bond here is a distance within about 0.4 Å of the sum of two covalent radii.", "scale": "The calculation gives only differences, so each functional is made to match one measured line of each element, which no shift depends on: Hf 4f7/2 at 14.2 eV from the Fermi level in hafnium (as given by the X-Ray Data Booklet), with HSE06 made to match r²SCAN on HfCl4 gas instead; I 3d5/2 at 627.56 eV in HI gas (as given by Beach, 1985); O 1s at 539.9 eV in H2O gas (as given by Ozaki et al., 2016). ", "known_errors": "Our lab check was on OH, water and small molecules on oxides, half of them on TiO₂. r²SCAN missed 14 measured shifts between two lines of one element in one sample by 0.30 eV on average, or 11% of their mean size (HSE06 by 0.31 eV and PBEsol by 0.29 eV), and by 1.1 at most, and had the right sign in 14 of the 14 of 0.2 eV or more. It missed 4 distances between lines of unlike elements by 0.34 eV on average, or 0.16% (HSE06 by 0.26 eV and PBEsol by 0.53 eV), and by 0.5 at most. That met our own marks. It had no case like this one, with such a species on this sort of substrate, so these values' errors may be larger. A transition metal's own line in a compound is less sure: r²SCAN missed 6 measured shifts of Ti, Cr, Fe and Co between gases by 0.45 eV on average, or 18% (HSE06 by 0.30 eV). The scale of Hf is set in a metallic crystal, and carries over to other materials less well. On such scales r²SCAN's binding energies of gases were off from measurements by -0.1 to +0.1 eV for Sn, -1.2 to -0.3 eV for Ti, -1.1 to -0.3 eV for Cr, +0.3 to +0.4 eV for Fe and +0.2 to +0.9 eV for Co (at most 0.3%), and no other element was tested. A distance between such a line and another element's has that error too, and shifts between like compounds should be surer. On the molecules by which we chose the PAW files, r²SCAN's shifts differed on average from those of all-electron PySCF, whose whole core relaxes, by 0.04 eV for Hf (2%; 3 molecules; 0.25 eV in the final-state part alone), 0.05 eV for I (1%; 3 molecules; 0.32 eV in the final-state part alone) and 0.03 eV for O (2%; 8 molecules; 0.05 eV in the final-state part alone). In tests on a few insulators and semiconductors, a line moved by 0.03 eV on average and 0.16 at most with the holes twice as far apart, at the same coverage (21 holes, in PBEsol); by 0.03 eV on average and 0.10 at most with a thicker slab (9 holes, in PBEsol); by 0.01 eV on average and 0.08 at most with a finer k-mesh (15 holes, in PBEsol); by 0.03 eV on average and 0.13 at most with a cutoff of 600 eV and exact projectors (9 holes, in r²SCAN). Between our thin slabs of one compound, the distance of the substrate's own lines from each other varies by up to about 0.4 eV (0.7 in SrTiO₃). No shift of a surface species from a free molecule was checked against measurements, and such a one also has the error of the face's vacuum level. The lines are for this coverage, and include the field of the species in the other cells. In three PBEsol tests outside metals, a quarter of the coverage moved a line by 0.14 to 0.37 eV, or 14 to 27% of the species' change to the vacuum level. A line also depends on its structure: bonds 0.02 Å shorter moved one molecule's Hf 4f by 0.22 eV.", "substrate": {"about": "Its own lines are of a hole on one atom near the clean slab's middle, which is only 5 Å under its outermost atoms, moved by their initial-state shifts to the mean of that element's atoms there.", "binding_energy_eV": {"Hf 4f7/2": {"r²SCAN": 21.33, "HSE06": 21.31, "PBEsol": 20.97}, "O 1s": {"r²SCAN": 535.2, "HSE06": 535.2, "PBEsol": 535.35}}, "standard_deviation_of_those_atoms'_levels_in_r²SCAN_eV": {"Hf": 0.05, "O": 0.21}, "electronic_permittivity_in_the_slab's_middle_in_r²SCAN": 4.5, "change_of_the_vacuum_level_from_the_clean_face's_in_r²SCAN_eV": 1.0}, "lines": [{"line": "Hf 4f7/2", "atom": "Hf1", "which_is": "Hf in HfI3, bonded to 3 I, and to 3 O of the surface", "atoms_like_it_with_itself": 1, "bond_lengths_ang": {"I": [2.73, 2.83, 2.92], "surface O": [1.98, 2.09, 2.24]}, "height_over_the_clean_face's_outermost_heavy_atom_ang": 0.7, "binding_energy_eV": {"r²SCAN": 21.87, "HSE06": 21.93, "PBEsol": 21.47}, "shifts": [{"from": "the substrate's own line", "eV": {"r²SCAN": 0.54, "HSE06": 0.62, "PBEsol": 0.5}, "initial-state_part_in_r²SCAN_eV": 0.88, "final-state_part_in_r²SCAN_eV": -0.34}, {"from": "free HfI4's Hf bonded to 4 I", "eV": {"r²SCAN": -1.42, "HSE06": -1.41, "PBEsol": -1.48}, "initial-state_part_in_r²SCAN_eV": -0.7, "final-state_part_in_r²SCAN_eV": -0.72}], "in_r²SCAN": {"bader_charge_without_and_with_the_hole_e": [2.33, 2.23], "species'_gain_of_bader_electrons_with_the_hole": 0.39, "correction_for_the_hole's_images_already_included_eV": 2.69}}, {"line": "I 3d5/2", "atom": "I2", "which_is": "I in HfI3, bonded to Hf, and to Hf of the surface", "atoms_like_it_with_itself": 2, "bond_lengths_ang": {"Hf": [2.83], "surface Hf": [3.21]}, "height_over_the_clean_face's_outermost_heavy_atom_ang": 1.4, "binding_energy_eV": {"r²SCAN": 624.44, "HSE06": 624.49, "PBEsol": 624.49}, "shifts": [{"from": "free HfI4's I bonded to Hf", "eV": {"r²SCAN": -1.86, "HSE06": -1.85, "PBEsol": -1.83}, "initial-state_part_in_r²SCAN_eV": -0.87, "final-state_part_in_r²SCAN_eV": -0.99}], "in_r²SCAN": {"bader_charge_without_and_with_the_hole_e": [-0.56, 0.1], "species'_gain_of_bader_electrons_with_the_hole": 0.21, "correction_for_the_hole's_images_already_included_eV": 2.68}}, {"line": "I 3d5/2", "atom": "I3", "which_is": "I, bonded to Hf of the surface", "atoms_like_it_with_itself": 1, "bond_lengths_ang": {"surface Hf": [2.95]}, "hydrogen_bonds": ["accepted from O, 2.29 Å from the H"], "height_over_the_clean_face's_outermost_heavy_atom_ang": 1.4, "binding_energy_eV": {"r²SCAN": 623.38, "HSE06": 623.38, "PBEsol": 623.5}, "shifts": [{"from": "free HfI4's I bonded to Hf", "eV": {"r²SCAN": -2.92, "HSE06": -2.96, "PBEsol": -2.82}, "initial-state_part_in_r²SCAN_eV": -2.0, "final-state_part_in_r²SCAN_eV": -0.92}], "in_r²SCAN": {"bader_charge_without_and_with_the_hole_e": [-0.59, 0.11], "species'_gain_of_bader_electrons_with_the_hole": 0.24, "correction_for_the_hole's_images_already_included_eV": 2.66}}, {"line": "I 3d5/2", "atom": "I4", "which_is": "I in HfI3, bonded to Hf", "atoms_like_it_with_itself": 1, "bond_lengths_ang": {"Hf": [2.73]}, "height_over_the_clean_face's_outermost_heavy_atom_ang": 2.8, "binding_energy_eV": {"r²SCAN": 624.24, "HSE06": 624.28, "PBEsol": 624.3}, "shifts": [{"from": "free HfI4's I bonded to Hf", "eV": {"r²SCAN": -2.06, "HSE06": -2.06, "PBEsol": -2.02}, "initial-state_part_in_r²SCAN_eV": -1.2, "final-state_part_in_r²SCAN_eV": -0.86}], "in_r²SCAN": {"bader_charge_without_and_with_the_hole_e": [-0.55, 0.14], "species'_gain_of_bader_electrons_with_the_hole": 0.2, "correction_for_the_hole's_images_already_included_eV": 2.85}}, {"line": "O 1s", "atom": "O5", "which_is": "surface O bonded to 3 Hf, and to Hf of the species", "atoms_like_it_with_itself": 1, "bond_lengths_ang": {"Hf": [2.21, 2.21, 2.41], "species Hf": [2.09]}, "height_over_the_clean_face's_outermost_heavy_atom_ang": -1.3, "binding_energy_eV": {"r²SCAN": 535.43, "HSE06": 535.45, "PBEsol": 535.55}, "shifts": [{"from": "the substrate's own line", "eV": {"r²SCAN": 0.22, "HSE06": 0.26, "PBEsol": 0.2}, "initial-state_part_in_r²SCAN_eV": 0.33, "final-state_part_in_r²SCAN_eV": -0.11}], "in_r²SCAN": {"bader_charge_without_and_with_the_hole_e": [-1.33, -0.82], "correction_for_the_hole's_images_already_included_eV": 2.52}}, {"line": "Hf 4f7/2", "atom": "Hf6", "which_is": "surface Hf bonded to 6 O, and to I of the species", "atoms_like_it_with_itself": 3, "bond_lengths_ang": {"O": [2.03, 2.07, 2.07, 2.08, 2.26, 2.41], "species I": [3.21]}, "height_over_the_clean_face's_outermost_heavy_atom_ang": -1.8, "binding_energy_eV": {"r²SCAN": 21.4, "HSE06": 21.4, "PBEsol": 21.03}, "shifts": [{"from": "the substrate's own line", "eV": {"r²SCAN": 0.07, "HSE06": 0.09, "PBEsol": 0.06}, "initial-state_part_in_r²SCAN_eV": 0.15, "final-state_part_in_r²SCAN_eV": -0.08}], "in_r²SCAN": {"bader_charge_without_and_with_the_hole_e": [2.61, 2.71], "range_of_the_like_atoms'_initial-state_shifts_from_this_one_eV": [-0.14, 0.07], "correction_for_the_hole's_images_already_included_eV": 2.45}}, {"line": "O 1s", "atom": "O7", "which_is": "surface O bonded to H and 2 Hf, and to Hf of the species", "atoms_like_it_with_itself": 1, "bond_lengths_ang": {"H": [0.97], "Hf": [2.3, 2.36], "species Hf": [2.24]}, "height_over_the_clean_face's_outermost_heavy_atom_ang": -0.5, "binding_energy_eV": {"r²SCAN": 537.44, "HSE06": 537.45, "PBEsol": 537.4}, "shifts": [{"from": "the substrate's own line", "eV": {"r²SCAN": 2.23, "HSE06": 2.25, "PBEsol": 2.05}, "initial-state_part_in_r²SCAN_eV": 1.5, "final-state_part_in_r²SCAN_eV": 0.73}], "in_r²SCAN": {"bader_charge_without_and_with_the_hole_e": [-1.35, -0.87], "correction_for_the_hole's_images_already_included_eV": 2.56}}, {"line": "O 1s", "atom": "O8", "which_is": "surface O bonded to H and Hf, and to Hf of the species", "atoms_like_it_with_itself": 1, "bond_lengths_ang": {"H": [1.0], "Hf": [2.14], "species Hf": [1.98]}, "hydrogen_bonds": ["donated to I, 2.29 Å from the H"], "height_over_the_clean_face's_outermost_heavy_atom_ang": 0.1, "binding_energy_eV": {"r²SCAN": 536.51, "HSE06": 536.52, "PBEsol": 536.54}, "shifts": [{"from": "the substrate's own line", "eV": {"r²SCAN": 1.31, "HSE06": 1.32, "PBEsol": 1.19}, "initial-state_part_in_r²SCAN_eV": 0.85, "final-state_part_in_r²SCAN_eV": 0.46}], "in_r²SCAN": {"bader_charge_without_and_with_the_hole_e": [-1.31, -0.83], "correction_for_the_hole's_images_already_included_eV": 2.61}}], "agreement_of_the_functionals": {"shifts_whose_sign_they_agree_on": 8, "shifts_whose_sign_they_disagree_on": 0, "other_shifts_within_0.1_eV_of_zero_in_one_or_more": 1, "their_mean_span": "0.09 eV, or 7% of the shifts' mean size"}, "clean_face's_top_atoms'_binding_energies_in_r²SCAN_eV": ["O bonded to H and Hf, 0.0 Å deep: 535.96", "Hf bonded to 7 O, 1.9 Å deep: 21.28", "Hf bonded to 7 O, 2.2 Å deep: 21.59", "O bonded to H and 2 Hf, 0.6 Å deep: 536.22", "O bonded to 3 Hf, 1.3 Å deep: 534.75", "O bonded to 3 Hf, 1.2 Å deep: 535.15", "Hf bonded to 6 O, 1.9 Å deep: 21.52", "O bonded to 4 Hf, 2.8 Å deep: 535.51", "O bonded to 3 Hf, 2.0 Å deep: 534.75", "O bonded to 3 Hf, 1.7 Å deep: 535.11", "O bonded to 3 Hf, 3.2 Å deep: 535.19"], "structure": {"about": "In Å, with z along the outward normal. The atoms with lines are numbered, and the rest of the species and the slab's nearest atoms follow.", "cell_ang": [[11.87, 0.0, 0.0], [-4.945, 11.033, 0.0], [0.0, 0.0, 24.0]], "atoms": ["Hf1 0.00 0.00 0.00", "I2 -1.11 2.51 0.67", "I3 4.04 2.71 0.70", "I4 1.31 -1.20 2.08", "O5 -0.34 0.40 -2.02", "Hf6 -1.58 2.41 -2.50", "O7 0.00 -1.92 -1.15", "O8 1.64 0.95 -0.58", "I -2.64 -1.08 0.63", "H -0.19 -2.66 -0.55", "H 2.43 1.28 -0.06", "O -1.50 2.03 -4.49", "O -2.00 4.39 -2.07", "O -2.77 0.77 -2.09", "O 0.45 2.84 -2.58", "Hf 1.65 1.07 -2.71", "Hf -1.87 -1.15 -2.37", "O -3.64 2.82 -3.34", "Hf 1.05 -2.89 -2.95", "O 3.63 0.65 -2.19", "O -0.69 -1.90 -3.80", "O -0.22 -4.42 -2.41", "H -4.33 -3.28 -0.10", "O 1.93 -0.92 -3.32", "Hf 4.56 2.65 -2.20", "O -2.67 -3.03 -2.10", "H -3.55 4.18 -0.07", "O 2.80 -2.91 -1.86", "H 6.82 2.48 -0.83", "O 6.37 1.81 -1.39", "O 3.44 4.54 -1.94", "O 1.16 1.06 -4.86", "Hf -3.30 2.90 -5.41"]}, "run_times": ["the ground state of a slab in VASP, in PBEsol and then r²SCAN and then HSE06, with its answer to a field (131 atoms): 4,908 s on 16 vCPUs (AMD EPYC).", "a core hole of a slab in VASP, in PBEsol and then r²SCAN and then HSE06, 8 runs (131 atoms): 1,972 to 3,388 s each on 16 vCPUs (AMD EPYC, Intel Xeon)."]}